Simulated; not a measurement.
{"subject": "Diffusion of one Sn adatom on Ru(10-10)", "series": ["Adatoms on Ru(10-10), in which the adatom changes", "Sn adatoms on metals' hcp (10-10) faces, in which the substrate's metal changes"], "substrate": "The cell has Ru₆₄ and one adatom, in 10.76 × 8.49 Å at 90°, and is 23.3 Å high. It was cut from the hcp crystal (a = 2.691 Å in PBEsol, and r²SCAN+rVV10's c/a of 1.577), with close-packed rows along x, and its lowest 24 atoms are held. The clean slab was relaxed in each semilocal method, also from one random shake, which found nothing lower by over 0.02 eV. No other reconstruction was tried, whatever the real face does.", "method": {"PBEsol": "Plane-wave PAW in the DFT code, with a cutoff of 420 eV (the middle of a smooth one), 3 × 4 k-points shifted off Γ, Gaussian smearing of 0.15 eV extrapolated to zero, and a dipole correction. Sites and saddles were run without spin, unless a test of each found a lower magnetic state. Each site and saddle is converged to 0.03 eV/Å on DFT's own forces, and each saddle's DFT curvature along its path is negative or nearly zero, unless a doubt says otherwise. Forces had an SCF tolerance of 1e-6 eV an atom, which is looser than the default. Each energy had the default, and the program's search for lower electronic states. In a magnetic slab that search keeps the order of the slab's moments.", "r²SCAN+rVV10": "Converged in the same way at its own lattice constant (+0.2%), with a cutoff of 450 eV. Its points began at PBEsol's, and it had no search of its own for other sites or paths.", "RPBE": "Converged in the same way at its own lattice constant (+1.6%), with a cutoff of 420 eV. Its points began at PBEsol's, and it had no search of its own for other sites or paths.", "search": "The learned potential PET-MAD-S v1.6.0 and then PET-OMAD-S v1.0.0, corrected to this case's 27 PBEsol points, proposed the structures. From 10 unlike places it found 1 site and traced 2 paths between sites, and 1 exchange with one surface atom, of which DFT followed the lowest if it came within about 0.6 eV of the hops. Every energy here is DFT's, but which sites a saddle joins, and the stability of each point in other directions, rest on that corrected potential. An exchange that DFT didn't follow can still end far below the adatom's lowest site.", "left_out": "The energies have no zero-point or thermal part, and no spin–orbit coupling. The cell is neutral, and the surface has no defects but those named."}, "known_errors": ["Against 87 measured barriers on flat faces, mostly of metals, r²SCAN+rVV10's median error is 26% (0.08 eV), more often too high than too low, which misses our mark of 20%. Between cases that share an adatom or a substrate and differ by over 0.1 eV, it has the right order in 169 of 186 pairs, with a mean error of 47% of the mean difference. The measurements have errors too, and those of different laboratories sometimes differ severalfold. On the 67 that all three have, the median errors are 25% in r²SCAN+rVV10, 26% in PBEsol and 19% in RPBE.", "Against 26 measured adsorption energies of metal atoms, nearly all on metals, r²SCAN+rVV10's median error is 26% (0.53 eV; always guessing the measured median gives 15%), and it binds too strongly in 21. That misses our mark of 10%.", "A harder search from other starts, begun on another potential, was made for 24 random cases of this sort. It changed none of 31 barriers by over 0.03 eV, and 2 more had a value in only one of the searches. Rearranged structures are only met by chance, and it met one over 0.1 eV below the usual search's lowest in 1 of those cases. In one its lowest site was 1.6 eV (20%) higher.", "In 15 random cases on flat metals, two more layers with a finer k-mesh and more vacuum changed barriers by a mean of 0.01 eV (2% of their mean size) and at most 0.03 eV, and adsorption energies by a mean of 0.04 eV (1% or less of their mean size) and at most 0.14 eV. In 1 case the larger cell gave no barrier. In one more the two cells' lowest sites were unlike structures, 2.8 eV apart.", "In 11 random cases on flat metals, a wider cell changed barriers by a mean of 0.01 eV (3% of their mean size) and at most 0.07 eV, and adsorption energies by a mean of 0.04 eV (1% of their mean size) and at most 0.11 eV. In one more the two cells' lowest sites were unlike structures, 1.1 eV apart."], "meanings": "An adsorption energy is from the clean slab and the free atom, and is negative where the atom binds. A barrier for hopping is the highest saddle on the lowest route that was found from the adatom's lowest site to a copy of it, less that site's energy. A structure counts as rearranged, and not as a site, if an atom of the slab has left its place, or if the adatom lies over 2 Å below where it would touch the slab from above (by covalent radii).", "doubts": ["Some of these results are doubtful; see the notes after them."], "energies_eV": {"barrier for hopping, in the easiest direction": {"PBEsol": 0.248, "r²SCAN+rVV10": 0.304, "RPBE": 0.238}, "barrier for hopping, in any other direction": {"PBEsol": 1.158, "r²SCAN+rVV10": 1.18, "RPBE": 0.97}, "adsorption energy": {"PBEsol": -5.475, "r²SCAN+rVV10": -5.388, "RPBE": -4.462}}, "agreement_between_methods": ["The barrier for hopping spans 0.066 eV among these 3 methods, or 25% of their mean size.", "The adsorption energy spans 1.013 eV among these 3 methods, or 20% of their mean size.", "They agree on the sign of each energy that more than one of them gives."], "rates_per_second": {"about": "At 25, 100, 250 and 400 °C, for crossing one copy of that saddle from the site that its barrier counts from, by transition-state theory with no tunnelling or recrossing. Every method takes PBEsol's prefactors, which treat the adatom alone, on a held slab, as a quantum harmonic oscillator. The prefactors haven't been checked against measurements, and an error of 0.1 eV in a barrier changes a rate 49-fold at 25 °C and 5.6-fold at 400 °C.", "hopping, in the easiest direction": {"prefactor": "3.1e12, 3.0e12, 3.0e12, 3.0e12 (from vibrations of 1.6, 3.1 and 4.4 THz at the site, and 1.5 and 4.7 THz across the saddle)", "PBEsol": "2.0e8, 1.4e9, 1.2e10, 4.2e10", "r²SCAN+rVV10": "2.2e7, 2.4e8, 3.6e9, 1.6e10", "RPBE": "2.9e8, 1.9e9, 1.5e10, 5.0e10", "fastest_over_slowest": "13, 7.8, 4.3, 3.1"}, "hopping, in any other direction": {"prefactor": "2.0e12, 1.9e12, 1.9e12, 1.9e12 (from vibrations of 1.6, 3.1 and 4.4 THz at the site, and 2.4 and 4.7 THz across the saddle)", "PBEsol": "5.2e-8, 4.5e-4, 1.4e1, 4.2e3", "r²SCAN+rVV10": "2.2e-8, 2.3e-4, 8.4e0, 2.8e3", "RPBE": "7.8e-5, 1.5e-1, 8.8e2, 1.1e5", "fastest_over_slowest": "3.5e3, 6.9e2, 1.1e2, 37"}}, "routes_in_PBEsol": {"barrier for hopping, in the easiest direction": "The route runs along the close-packed rows. On the corrected potential the route has 1 move, of 2.7 Å, and advances by (2.7, 0.0) Å.", "barrier for hopping, in any other direction": "The route runs across the close-packed rows. On the corrected potential the route has 1 move, of 4.2 Å, and advances by (0.0, 4.2) Å."}, "sites_and_saddles_in_PBEsol": {"lowest site": {"place": "a long bridge, in the trough", "nearest_neighbours_A": "2 Ru at 2.72, 2 Ru at 2.76", "height_over_the_clean_slab's_outermost_atom_A": 1.72, "most_displaced_atom_of_the_slab": "Ru, by 0.04 Å", "adatom's_Bader_charge_e": 0.33, "adatom's_Hirshfeld_moment_muB": 0.0, "change_in_the_work_function_eV": -0.07, "atoms_around_the_adatom_A": "Sn 0.00 0.00 0.00; Ru 0.00 2.13 -1.69; Ru 0.00 -2.13 -1.69; Ru -1.38 0.00 -2.39; Ru 1.38 0.00 -2.39; Ru -2.70 2.13 -1.70; Ru -2.70 -2.13 -1.70; Ru 2.70 2.13 -1.70; Ru 2.70 -2.13 -1.70"}, "saddle of the hop in the easiest direction": {"energy_over_the_lowest_site_eV": 0.248, "place": "a hollow of the trough", "nearest_neighbours_A": "1 Ru at 2.56, 1 Ru at 3.00, 1 Ru at 3.01, 2 Ru at 3.04", "height_over_the_clean_slab's_outermost_atom_A": 1.74, "most_displaced_atom_of_the_slab": "Ru, by 0.17 Å", "adatom's_Bader_charge_e": 0.31, "adatom's_Hirshfeld_moment_muB": 0.0, "change_in_the_work_function_eV": -0.05, "adatom's_rough_share_of_the_motion_along_the_path": 0.97, "atoms_around_the_adatom_A": "Sn 0.00 0.00 0.00; Ru 0.04 0.00 -2.56; Ru -1.29 2.11 -1.70; Ru -1.29 -2.12 -1.70; Ru 1.37 2.11 -1.70; Ru 1.37 -2.12 -1.70; Ru -2.66 0.00 -2.38; Ru 2.74 0.00 -2.39"}, "saddle of the hop in another direction": {"energy_over_the_lowest_site_eV": 1.158, "place": "a short bridge, on a row", "nearest_neighbours_A": "2 Ru at 2.60", "height_over_the_clean_slab's_outermost_atom_A": 2.25, "most_displaced_atom_of_the_slab": "Ru, by 0.05 Å", "adatom's_Bader_charge_e": 0.39, "adatom's_Hirshfeld_moment_muB": 0.0, "change_in_the_work_function_eV": -0.2, "adatom's_rough_share_of_the_motion_along_the_path": 0.97, "atoms_around_the_adatom_A": "Sn 0.00 0.00 0.00; Ru -1.37 0.00 -2.21; Ru 1.38 0.00 -2.20; Ru 0.00 -2.12 -2.90; Ru 0.00 2.12 -2.90; Ru 0.00 0.00 -4.45; Ru -2.69 -2.12 -2.90; Ru -2.69 2.12 -2.90; Ru 2.69 -2.12 -2.90; Ru 2.69 2.12 -2.90"}}, "clean_surface": {"work_function_eV": {"PBEsol": 4.86, "r²SCAN+rVV10": 4.87, "RPBE": 4.57}, "top_layer's_d_band_centre_from_the_Fermi_level_eV": {"PBEsol": {"Ru": -1.56}}, "largest_Hirshfeld_moment_of_an_atom_muB": {"PBEsol": 0.0, "r²SCAN+rVV10": 0.99, "RPBE": 0.15}}, "free_atom": {"moment_muB": {"PBEsol": 2.0, "r²SCAN+rVV10": 2.0, "RPBE": 2.0}, "has_fractional_occupations_in": ["PBEsol"]}, "notes_on_the_results": {"doubts": ["For the lowest site and clean slab, the program warned in RPBE that it couldn't confirm the electronic state as the lowest.", "The clean slab is magnetic in r²SCAN+rVV10 (up to 0.99 μB on an atom) and RPBE (up to 0.15 μB on an atom), but not in PBEsol. That magnetism may be an error of the functional, which its values then carry."]}, "run_times": ["r²SCAN+rVV10 relaxation of a bulk metal in the DFT code (2 atoms): 12 s on 8 vCPUs (AMD EPYC).", "r²SCAN+rVV10 relaxation of a clean slab (64 atoms): 2,455 s on 16 vCPUs (AMD EPYC).", "PBEsol relaxation of a bulk metal in the DFT code (2 atoms): 8 s on 8 vCPUs (AMD EPYC).", "PBEsol relaxation of a clean slab, 2 runs (64 atoms): 76 to 280 s each on 16 vCPUs (AMD EPYC).", "search for sites and paths on the learned potential PET-MAD-S v1.6.0 (65 atoms): 201 s on 8 vCPUs (AMD EPYC).", "PBEsol single points that steer the search in the DFT code, 3 runs (65 atoms): 9 to 15 s each on one H100.", "search for sites and paths on the learned potential PET-OMAD-S v1.0.0, corrected to the DFT points so far, 3 runs (65 atoms): 127 to 183 s each on 8 vCPUs (AMD EPYC).", "PBEsol points that settle a minimum, and its search for lower states, in the DFT code, 2 runs (65 atoms): 28 to 48 s each on one H100.", "PBEsol points that settle a saddle, and its search for lower states, in the DFT code, 2 runs (65 atoms): 34 to 59 s each on one H100.", "PBEsol single point of a clean slab, with the search for lower states, in the DFT code (64 atoms): 304 s on 16 vCPUs (AMD EPYC).", "PBEsol states of a free atom in the DFT code (1 atoms): 70 s on 8 vCPUs (AMD EPYC).", "PBEsol single points for the adatom's vibrations in the DFT code, 3 runs (65 atoms): 19 to 23 s each on one H100.", "r²SCAN+rVV10 single point of a clean slab, with the search for lower states, in the DFT code (64 atoms): 448 s on 16 vCPUs (AMD EPYC).", "r²SCAN+rVV10 states of a free atom in the DFT code (1 atoms): 148 s on 8 vCPUs (AMD EPYC).", "r²SCAN+rVV10 points that settle a minimum, and its search for lower states, in the DFT code (65 atoms): 35 s on one H100.", "r²SCAN+rVV10 points that settle a saddle, and its search for lower states, in the DFT code, 2 runs (65 atoms): 44 to 88 s each on one H100.", "RPBE relaxation of a bulk metal in the DFT code (2 atoms): 8 s on 8 vCPUs (AMD EPYC).", "RPBE relaxation of a clean slab, 2 runs (64 atoms): 275 to 700 s each on 16 vCPUs (AMD EPYC).", "RPBE single point of a clean slab, with the search for lower states, in the DFT code (64 atoms): 971 s on 16 vCPUs (AMD EPYC).", "RPBE states of a free atom in the DFT code (1 atoms): 39 s on 8 vCPUs (AMD EPYC).", "RPBE points that settle a minimum, and its search for lower states, in the DFT code (65 atoms): 55 s on one H100.", "RPBE points that settle a saddle, and its search for lower states, in the DFT code, 2 runs (65 atoms): 51 to 90 s each on one H100."]}